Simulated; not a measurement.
{"material": "amorphous SiO₂/largely crystalline HfO₂ with an oxide layer of 50% Be and 50% Y", "family": "dipole layers between amorphous silica and largely crystalline hafnia", "design": {"dopant": "Be", "codopant": "Y", "share": 50}, "added_cations_1e14_per_cm2": {"Be": 3.63, "Y": 3.63}, "method": "Learned potentials made this structure. NEP89 quenched the two films, and PET-MAD relaxed them, and then, with every mass set to 25 u, melted the middle of the stack at 5000 K, held it at 3200 K for 4.5 ps, cooled it to 1400 K in 9 ps and then to 100 K, and relaxed it. r²SCAN at 500 eV (PAW, Γ point, dipole correction) then relaxed it for up to 12 steps, towards 0.12 eV/Å. Atoms tagged 0 stayed where the potentials put them, and those tagged 2 moved as one body. The undoped stacks' and crystalline oxides' values were calculated beforehand in the DFT code, with the same PAW files. A threshold shift is the vacuum step of a blank, which is the same stack with a layer of HfO₂, less this stack's.", "check_against_measurements": "This method missed its check: for six elements, differences between mean shifts were 0.32 V off, where 0.25 was allowed and predicting no change gives 0.44. That supports a large change's direction, and not its size. The other quantities are unchecked. No measured shift was compared for Be. Measured with Y alone, in other stacks: −0.14 V for 0.1 nm of its oxide, and −0.22 V for 0.7 nm (Zheng et al., IEEE Transactions on Electron Devices, 2022).", "limits": "There is no silicon channel, gate metal or fixed charge, and the layer was put at the interface by hand. The potentials have no explicit long-range electrostatics. PET-MAD's energies favour large dipoles more than r²SCAN's do, so it probably exaggerates differences between layers. The slab's free faces can set its gap. The melt's height is fixed by an assumed volume for each oxide, which the added thickness mostly repeats.", "note": "This is one small glass. Its step scatters from glass to glass by 0.6 to 1.2 V, depending on the layer, so only the mean of many is a prediction. A state's shares are as the DFT code divides it among the atoms, and another division would give other shares.", "zero_of_the_shifts": "The blank only adds HfO₂ to HfO₂, which should shift nothing, yet its vacuum step lies 0.26 ± 0.05 V from that of the stack with no layer, for an unknown cause. So the zero of these shifts is unsure by about that much, and those from the blank were mostly more negative than the measured ones. This layer's mean shift is negative from the blank and positive from the stack with no layer, so the calculation doesn't show which way it moves a threshold.", "threshold_shift_of_all_cells_V": {"mean": -0.148, "standard_error": 0.07, "cells": 128, "mean_from_the_stack_with_no_layer": 0.117}, "r2SCAN": {"vacuum_step_hafnia_less_silica_eV": -2.345, "slab_gap_eV": 2.965, "highest_filled_state_shares": {"O": 0.92, "Si": 0.01, "Hf": 0.0, "Y": 0.03, "Be": 0.04}, "lowest_empty_state_shares": {"O": 0.39, "Si": 0.0, "Hf": 0.61, "Y": 0.0, "Be": 0.0}, "threshold_shift_V": -0.041, "largest_force_left_eV_per_angstrom": 0.097, "dopants": {"Be": {"effective_coordination_number": 2.7, "oxygen_bond_angstrom": 1.548, "share_of_its_oxygens_on_Si": 0.6, "share_of_its_oxygens_on_Hf": 0.4}, "Y": {"effective_coordination_number": 5.46, "oxygen_bond_angstrom": 2.265, "share_of_its_oxygens_on_Si": 0.46, "share_of_its_oxygens_on_Hf": 0.62}}, "Si_O_Si_bridges": 40, "oxygens_on_one_Si": 15, "O_O_bonds": 0}, "structure_from_the_learned_potentials": {"cell_angstrom": [10.5, 10.5, 29.0], "elements": "O Si Si Si O O O Si O O O Si Si O Si O Si Si Si O Si O O Si O O O Si Si O O O O O Si O O Si O O Si O O O O Si O O Si O O O O Si O Si O O O Si Si O O Si O O O O O O O O Hf O O Hf O O O O Hf O O Hf Hf O Hf O O O Hf O Hf O O O O O Hf O Hf O O O Hf O O Hf O O Hf Hf O O Hf O O O O Hf Hf O O O O Hf O Hf O O Hf O O O Hf O O O Hf O Hf O O Hf O Y Be O Y Be O Be O O Y Be O O O O Y O", "tags": "111000111110010001101110010110011100010110000011001010110000011100100001212122111212211222111112212121112212111121222211221111222212112222221121111111111111111111", "positions_angstrom": [[3.426, 4.8, 12.402], [3.534, 5.377, 10.901], [6.237, 6.649, 9.779], [1.159, 3.825, 6.243], [6.919, 7.622, 6.258], [6.469, 1.469, 6.48], [9.799, 4.28, 10.159], [8.655, 5.319, 13.361], [2.276, 0.226, 10.682], [7.507, 0.461, 11.344], [5.28, 7.878, 13.322], [8.874, 3.632, 6.568], [10.361, 4.846, 8.744], [5.524, 3.993, 13.775], [3.841, 4.795, 6.047], [1.033, 4.197, 7.83], [7.846, 0.888, 7.157], [6.897, 1.281, 10.065], [3.892, 10.472, 10.389], [4.77, 3.497, 5.648], [8.167, 4.206, 10.569], [10.121, 0.315, 10.82], [9.462, 10.498, 16.339], [8.081, 8.376, 7.142], [1.217, 0.791, 8.48], [8.219, 4.308, 12.175], [1.856, 8.238, 7.66], [3.95, 8.834, 13.18], [0.832, 0.07, 9.874], [8.982, 2.022, 6.862], [10.392, 9.069, 9.112], [4.838, 6.301, 10.62], [6.797, 7.693, 11.034], [8.374, 4.431, 14.779], [2.26, 1.358, 7.377], [3.602, 4.779, 7.646], [3.718, 9.927, 8.87], [7.346, 0.258, 12.978], [2.317, 4.683, 5.454], [7.39, 2.817, 10.217], [3.914, 3.795, 13.559], [7.567, 8.204, 8.702], [1.594, 2.268, 6.228], [10.159, 4.002, 5.617], [4.715, 6.122, 5.725], [6.066, 3.047, 6.531], [2.133, 6.096, 10.644], [2.662, 7.929, 13.339], [0.318, 7.854, 8.136], [0.245, 6.421, 8.909], [5.257, 0.977, 10.158], [8.157, 9.908, 6.601], [3.029, 4.595, 14.777], [4.162, 3.597, 8.588], [7.588, 9.118, 12.974], [6.736, 7.741, 12.692], [7.372, 3.883, 6.006], [3.384, 2.216, 8.189], [7.768, 0.681, 8.743], [3.17, 9.232, 7.494], [5.41, 7.195, 6.735], [3.849, 3.98, 10.086], [7.317, 5.428, 9.926], [8.786, 1.198, 15.426], [5.585, 6.609, 8.25], [2.811, 0.039, 6.6], [3.631, 2.228, 13.494], [9.612, 7.793, 7.015], [8.996, 4.578, 7.891], [4.389, 8.449, 6.803], [5.712, 3.369, 8.103], [4.253, 9.612, 11.729], [4.226, 10.496, 23.117], [6.816, 10.287, 17.929], [5.699, 10.497, 21.732], [2.913, 10.467, 19.142], [2.934, 8.753, 23.489], [8.219, 6.995, 21.538], [6.972, 1.796, 19.897], [4.787, 2.834, 16.189], [6.523, 3.627, 15.378], [8.222, 3.496, 21.539], [2.659, 6.181, 17.537], [4.226, 3.496, 23.12], [6.81, 5.249, 22.024], [7.067, 8.696, 19.967], [3.042, 7.115, 19.424], [5.694, 6.997, 21.73], [0.127, 1.746, 23.54], [0.127, 8.747, 23.542], [6.238, 5.419, 18.198], [2.166, 3.475, 17.646], [8.371, 3.308, 19.397], [4.613, 4.15, 18.591], [1.967, 5.267, 19.861], [2.973, 10.497, 21.531], [5.374, 8.745, 23.545], [1.772, 8.665, 19.813], [9.478, 3.496, 23.12], [4.152, 1.607, 19.421], [1.56, 5.251, 22.018], [4.105, 0.046, 17.3], [10.106, 3.933, 18.645], [4.959, 6.732, 18.942], [1.564, 1.748, 22.017], [0.442, 6.999, 21.727], [7.217, 3.616, 17.778], [6.814, 1.746, 22.025], [10.174, 7.502, 11.336], [1.656, 1.746, 19.795], [8.067, 0.021, 19.444], [8.522, 7.294, 19.434], [5.698, 3.497, 21.733], [7.542, 5.295, 19.825], [1.563, 8.749, 22.016], [0.447, 10.498, 21.726], [0.125, 5.248, 23.543], [5.372, 5.248, 23.546], [9.306, 1.519, 18.935], [3.044, 3.274, 19.512], [9.476, 6.997, 23.12], [8.224, 10.49, 21.539], [7.296, 7.172, 17.857], [8.613, 0.804, 13.86], [4.824, 8.346, 16.329], [3.706, 4.508, 16.624], [2.971, 3.499, 21.536], [9.481, 10.494, 23.119], [8.185, 5.249, 23.493], [8.187, 1.749, 23.494], [0.776, 5.347, 17.834], [2.931, 5.252, 23.489], [4.19, 8.942, 19.403], [10.172, 6.904, 18.319], [6.812, 8.747, 22.023], [2.967, 7.006, 21.534], [0.446, 3.499, 21.727], [2.935, 1.749, 23.488], [4.223, 6.998, 23.118], [5.375, 1.746, 23.546], [5.638, 8.61, 18.026], [9.89, 2.421, 15.68], [8.185, 8.746, 23.496], [0.05, 9.024, 17.223], [0.763, 7.869, 15.9], [5.646, 1.646, 17.805], [4.489, 0.987, 13.752], [7.588, 6.545, 13.352], [1.422, 6.483, 14.345], [4.179, 9.673, 15.94], [3.969, 10.046, 14.364], [0.771, 6.712, 10.791], [5.624, 5.277, 16.291], [7.34, 1.777, 15.907], [0.469, 1.932, 17.662], [9.794, 3.972, 15.382], [10.203, 5.622, 13.445], [5.994, 0.883, 13.479], [1.402, 10.404, 17.712], [9.419, 9.118, 18.993], [8.817, 8.954, 10.653], [0.343, 4.898, 15.996]]}, "structure_after_r2SCAN": {"cell_angstrom": [10.5, 10.5, 29.0], "elements": "O Si Si Si O O O Si O O O Si Si O Si O Si Si Si O Si O O Si O O O Si Si O O O O O Si O O Si O O Si O O O O Si O O Si O O O O Si O Si O O O Si Si O O Si O O O O O O O O Hf O O Hf O O O O Hf O O Hf Hf O Hf O O O Hf O Hf O O O O O Hf O Hf O O O Hf O O Hf O O Hf Hf O O Hf O O O O Hf Hf O O O O Hf O Hf O O Hf O O O Hf O O O Hf O Hf O O Hf O Y Be O Y Be O Be O O Y Be O O O O Y O", "tags": "111000111110010001101110010110011100010110000011001010110000011100100001212122111212211222111112212121112212111121222211221111222212112222221121111111111111111111", "positions_angstrom": [[3.419, 4.907, 12.348], [3.619, 5.479, 10.837], [6.342, 6.744, 9.724], [1.159, 3.825, 6.243], [6.919, 7.622, 6.258], [6.469, 1.469, 6.48], [9.821, 4.283, 10.164], [8.71, 5.352, 13.301], [2.324, 0.288, 10.687], [7.517, 0.48, 11.312], [5.325, 7.882, 13.278], [8.874, 3.632, 6.568], [10.361, 4.846, 8.744], [5.574, 4.025, 13.601], [3.841, 4.795, 6.047], [1.033, 4.197, 7.83], [7.846, 0.888, 7.157], [6.913, 1.318, 10.039], [3.93, 10.522, 10.358], [4.77, 3.497, 5.648], [8.182, 4.244, 10.534], [10.165, 0.342, 10.841], [9.663, 10.516, 16.181], [8.081, 8.376, 7.142], [1.217, 0.791, 8.48], [8.188, 4.357, 12.142], [1.856, 8.238, 7.66], [4.025, 8.872, 13.114], [0.877, 0.106, 9.894], [8.982, 2.022, 6.862], [10.392, 9.069, 9.112], [4.952, 6.365, 10.616], [6.9, 7.747, 11.04], [8.47, 4.444, 14.71], [2.26, 1.358, 7.377], [3.602, 4.779, 7.646], [3.718, 9.927, 8.87], [7.408, 0.328, 12.945], [2.317, 4.683, 5.454], [7.411, 2.852, 10.19], [3.96, 3.826, 13.419], [7.567, 8.204, 8.702], [1.594, 2.268, 6.228], [10.159, 4.002, 5.617], [4.715, 6.122, 5.725], [6.066, 3.047, 6.531], [2.239, 6.239, 10.559], [2.72, 7.998, 13.243], [0.318, 7.854, 8.136], [0.245, 6.421, 8.909], [5.27, 1.037, 10.117], [8.157, 9.908, 6.601], [3.128, 4.569, 14.695], [4.162, 3.597, 8.588], [7.594, 9.188, 13.017], [6.8, 7.785, 12.686], [7.372, 3.883, 6.006], [3.384, 2.216, 8.189], [7.768, 0.681, 8.743], [3.17, 9.232, 7.494], [5.41, 7.195, 6.735], [3.89, 4.037, 10.082], [7.403, 5.498, 9.878], [8.962, 1.223, 15.302], [5.585, 6.609, 8.25], [2.811, 0.039, 6.6], [3.677, 2.255, 13.344], [9.612, 7.793, 7.015], [8.996, 4.578, 7.891], [4.389, 8.449, 6.803], [5.712, 3.369, 8.103], [4.342, 9.666, 11.684], [4.489, 10.463, 22.978], [6.994, 10.265, 17.802], [5.961, 10.464, 21.593], [3.134, 10.452, 18.972], [3.196, 8.72, 23.35], [8.481, 6.962, 21.399], [7.2, 1.764, 19.77], [4.94, 2.806, 16.046], [6.618, 3.553, 15.148], [8.485, 3.463, 21.4], [2.855, 6.171, 17.394], [4.489, 3.463, 22.981], [7.073, 5.216, 21.884], [7.29, 8.663, 19.83], [3.271, 7.087, 19.279], [5.956, 6.964, 21.591], [0.39, 1.713, 23.401], [0.39, 8.714, 23.403], [6.458, 5.358, 18.036], [2.36, 3.471, 17.504], [8.6, 3.277, 19.248], [4.827, 4.113, 18.452], [2.198, 5.233, 19.732], [3.236, 10.464, 21.392], [5.637, 8.712, 23.406], [2.007, 8.637, 19.685], [9.741, 3.463, 22.981], [4.36, 1.59, 19.296], [1.823, 5.218, 21.879], [4.253, 0.088, 17.162], [10.322, 3.907, 18.502], [5.177, 6.69, 18.779], [1.826, 1.715, 21.878], [0.705, 6.966, 21.588], [7.424, 3.569, 17.664], [7.076, 1.713, 21.886], [10.276, 7.562, 11.36], [1.87, 1.721, 19.656], [8.273, -0.0, 19.291], [8.725, 7.254, 19.281], [5.961, 3.464, 21.594], [7.745, 5.268, 19.69], [1.825, 8.716, 21.876], [0.71, 10.465, 21.587], [0.388, 5.215, 23.404], [5.634, 5.215, 23.407], [9.507, 1.487, 18.754], [3.242, 3.254, 19.363], [9.739, 6.964, 22.98], [8.487, 10.457, 21.4], [7.512, 7.123, 17.697], [8.738, 0.865, 13.732], [4.994, 8.365, 16.202], [3.894, 4.517, 16.492], [3.234, 3.466, 21.397], [9.744, 10.461, 22.98], [8.447, 5.216, 23.354], [8.45, 1.716, 23.355], [0.971, 5.33, 17.676], [3.194, 5.22, 23.35], [4.407, 8.909, 19.22], [10.386, 6.87, 18.23], [7.074, 8.714, 21.884], [3.229, 6.973, 21.394], [0.708, 3.466, 21.588], [3.197, 1.716, 23.349], [4.486, 6.966, 22.979], [5.638, 1.713, 23.406], [5.879, 8.552, 17.873], [10.046, 2.452, 15.548], [8.447, 8.713, 23.357], [0.23, 9.013, 17.06], [0.908, 7.817, 15.762], [5.847, 1.653, 17.68], [4.568, 1.048, 13.673], [7.682, 6.615, 13.365], [1.522, 6.466, 14.16], [4.34, 9.699, 15.84], [4.094, 10.09, 14.286], [0.858, 6.798, 10.744], [5.82, 5.224, 16.135], [7.514, 1.763, 15.81], [0.679, 1.904, 17.479], [9.919, 3.992, 15.242], [10.27, 5.586, 13.329], [6.102, 1.042, 13.488], [1.586, 10.367, 17.575], [9.601, 9.087, 18.812], [8.888, 8.991, 10.676], [0.472, 4.913, 15.862]]}, "run_times": ["melt and quench of 2 cells with the learned potential PET-MAD, 64 runs (162 atoms): 2,547 to 5,842 s each on 4 vCPUs (AMD EPYC, Intel Xeon).", "r²SCAN relaxation, 128 runs (162 atoms): 96 to 943 s each on 16 vCPUs (AMD EPYC, Intel Xeon).", "HSE06 single point, 4 runs (162 atoms): 410 to 901 s each on 16 vCPUs (AMD EPYC, Intel Xeon)."]}